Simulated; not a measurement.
{"formula": "Ni2Pd13", "space_group": "P-1", "property": "band gap", "method": {"name": "HSE06, without phonons or spin–orbit coupling", "program": "dft", "known_error": "In our tests HSE06 closed several narrow gaps, of up to 0.3 eV, and an optical one of 0.75 eV. A zero can also be false where the real crystal has a lower symmetry."}, "notes": ["The remaining notes are on the crystal's structure and ground state.", "r²SCAN can give a metal moments that are too large, or that the real one lacks, and can choose the wrong order."], "structure": {"cell": {"a": 4.743, "b": 6.704, "c": 7.263, "alpha": 71.64, "beta": 84.21, "gamma": 89.49}, "sites": [["Ni", "2i", 0.0674, 0.1341, 0.6001], ["Pd", "1a", 0, 0, 0], ["Pd", "2i", 0.1373, 0.2579, 0.2095], ["Pd", "2i", 0.1977, 0.4002, 0.7994], ["Pd", "2i", 0.2632, 0.533, 0.4018], ["Pd", "2i", 0.3337, 0.6673, 0.999], ["Pd", "2i", 0.3828, 0.8089, 0.5944], ["Pd", "2i", 0.473, 0.9304, 0.2042]], "relaxed_in": "r²SCAN", "starting_structure": "a calculated one from the Alexandria database"}, "values": {"band_gap_eV": 0.0}, "ground_state": {"method": "r²SCAN", "program": "dft", "energy_above_hull_meV_per_atom": 12, "band_gap_eV": 0.0, "magnetic_order": "ferromagnetic"}, "notes_on_the_results": {"notes": ["Neither spin has a gap at the Fermi level in HSE06."]}, "run_times": {"this_property": ["HSE06 single point with band energies (15 atoms, 72 k-points, bands at 14 k-points, spin-polarised): 1.7 h on 16 vCPUs (AMD EPYC).", "HSE06 single point (15 atoms, 72 k-points, spin-polarised): 29 min on 16 vCPUs (AMD EPYC).", "Together these used 35 vCPU-hours."]}}